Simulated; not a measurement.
{"formula": "SrGa4", "space_group": "I4/mmm", "property": "Seebeck coefficient against doping and temperature", "of": {"carriers": "holes"}, "method": {"name": "Boltzmann equation at a constant relaxation time, on r²SCAN's bands with spin–orbit coupling", "program": "The DFT code and BoltzTraP2 26.3.1", "known_error": "In our tests on six undoped semimetals at 300 K, it had the wrong sign in four, and missed the measured coefficients by 9 to 177 μV/K. In later tests with the DFT code on ScAs and WSi₂, whose bands overlap by over 1 eV, it had the right signs, and missed their small coefficients by up to 7 μV/K. Our only test on a doped crystal whose bands overlap by over 0.1 eV in r²SCAN was Cu₃SbSe₄, which is really a semiconductor, and there it missed measured coefficients by up to 340 μV/K."}, "notes": ["Each mass is that of one parabolic band with as many holes and the same conductivity or Seebeck coefficient. Those are of the holes alone, and count the undoped crystal's own among them.", "The values without an axis are for grains of all orientations side by side.", "While one sign of carrier conducts, the coefficient depends on how the relaxation time changes with energy, and not on its length. The second set of values has scattering in proportion to the density of states, which in doped crystals missed measurements by more, nearly always falling short, and sometimes had the wrong sign. Among undoped semimetals it had the measured sign in CoSi, NbP, NbAs, TaAs and ScAs, but on r²SCAN's bands not in Fe₂VAl.", "Doping only moves the Fermi level in the static crystal's bands, which is crude at 10²¹ per cm³. Phonon drag and polarons are left out, and whether the crystal can be so doped or so heated isn't calculated."], "caution": "Some of these results are doubtful; see the notes after them.", "values": {"seebeck_coefficient_microvolt_per_K": null}, "structure": {"cell": {"a": 4.432, "c": 10.676}, "sites": [["Sr", "2a", 0, 0, 0], ["Ga", "4d", 0, 0.5, 0.25], ["Ga", "4e", 0, 0, 0.3823]], "relaxed_in": "r²SCAN", "starting_structure": "a measured one from the Crystallography Open Database"}, "ground_state": {"method": "r²SCAN", "program": "dft", "energy_above_hull_meV_per_atom": 0, "magnetic_order": "none"}, "notes_on_the_results": {"notes": ["The interpolation misses further points by about 32 meV and puts a band edge 53 meV beyond every calculated level, which is more than our check allows. So the figures are only a guide, and aren't counted as this crystal's values.", "The undoped crystal's own electrons and holes change the coefficient by 10 μV/K or more up to 10²¹ per cm³ at 300 K, up to 10²¹ at 600 K and up to 10²¹ at 900 K, and the second set's often at heavier doping and lower temperature too. Those values, of which some even have their sign reversed, hang on the overlap, and on giving electrons and holes the same relaxation time. r²SCAN can close a real gap.", "The bands have an overlap of 1.30 eV, against an overlap of 1.15 eV without spin–orbit coupling. A narrow gap or an overlap can change much with the method, and these results with it.", "Within 0.3 eV of their top, the valence bands have maxima at a point near k = (0.08, 0.07, 0.91) (8 valleys) and at a point near k = (0, 0, 0.56) (2 valleys, 0.01 eV lower). Here k is in the reciprocal axes of the conventional cell. Valleys with a barrier of under 15 meV between them count as one.", "BoltzTraP2 interpolated the bands from 795 k-points that symmetry leaves distinct, and misses further points in and around the overlap by about 32 meV.", "If the real crystal has a gap, even HSE06 may leave it too narrow or closed, since the structure was relaxed without one, which can move the bonds that set it.", "The undoped values hang on the overlap, and the coefficient above all on the assumption that electrons and holes have the same relaxation time.", "The highest power factor is sought among the dopings of 10¹⁷ to 10²¹ per cm³ that give the coefficient the carriers' own sign, and leave the Fermi level within 0.5 eV of the overlap. At 600 and 900 K it is still rising at one of those limits. At 300, 600 and 900 K its coefficient is under 100 μV/K in size, so the carriers' own conduction of heat would leave a poor thermoelectric."]}, "run_times": {"this_property": ["r²SCAN+SOC single point with band energies, 4 runs (5 atoms, 512 k-points): from 12 s (bands at 48 k-points) to 21 s (bands at 264 k-points) on 16 vCPUs (AMD EPYC), summing to 68 s.", "BoltzTraP2, band interpolation and Boltzmann transport (5 atoms, 6 bands, 795 irreducible k-points): 30 s on 4 vCPUs (AMD EPYC).", "BoltzTraP2, band interpolation and search for valleys (5 atoms, 6 bands, 795 irreducible k-points): 26 s on 4 vCPUs (AMD EPYC).", "Together these used 22 vCPU-minutes."]}}